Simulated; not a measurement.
{"formula": "RaNbO3", "space_group": "Pm-3m", "property": "optical response and colour of a metal", "method": {"name": "r²SCAN", "program": "dft", "known_error": "In our tests on 21 metals, its reflectance near 633 nm missed the measured one by 4 percentage points in the median, but by 19 to 28 in copper, TiN and AuAl₂, and in an earlier test by 38 in VN."}, "notes": ["The spectrum is that of independent particles, without local fields or spin–orbit coupling. The free electrons' damping isn't calculated, but taken as 0.1 eV. The transitions between bands are smeared by 0.1 eV, and their lifetimes, which would smooth peaks and dips, are left out.", "A reflectance is a flat surface's at normal incidence, and the colour is that of its mirror reflection in daylight. They and ε are means over polarisations. The film is free-standing and has that mean ε, and the sunlight is AM1.5G. The sphere is far smaller than the wavelength, and a value for a range is a mean over photon energy. The dip is the lowest clear local minimum from 390 to 750 nm, and its place is only rough.", "Correlation, which makes the electrons of a narrow d band heavier, is left out, so the real plasma energies are probably lower.", "The lowest plasmon is taken as the first energy at which ε₁ rises through zero with an ε₂ under 2, or under 5 if that zero is sharp. The strongest peak of energy loss can lie far higher.", "The remaining notes are on the crystal's structure and ground state.", "Nearly all the compounds of Ra from which the hull is built are copies of like elements' compounds, so a missing competing phase is likelier than usual."], "values": {"unscreened_plasma_energy_of_free_electrons_eV": 4.55, "lowest_plasmon_eV": 2.09, "interband_onset_eV": null, "width_of_clear_window_above_plasmon_eV": 2.51, "reflectance_percent": {"450 nm": 5, "550 nm": 1, "633 nm": 69, "650 nm": 75}, "permittivity_at_633_nm": {"ε1": -0.71, "ε2": 0.28}, "dip_in_reflectance": {"wavelength_nm": 540, "reflectance_percent": 0}, "interband_ε2": {"0.5 eV": 1.2, "0.75 eV": 0.32, "1 eV": 0.13, "1.25 eV": 0.06, "1.5 eV": 0.02, "2 eV": 0.0, "3 eV": 0.11, "5 eV": 3.6}, "plasmonic_quality_−ε1/ε2_at_633_nm": 2.6, "colour_CIELAB": {"L*": 43, "a*": 70, "b*": 30, "C*": 76}, "sunlight_absorbed_by_an_opaque_piece_percent": 40, "daylight_through_a_10_nm_film_percent": 98, "absorption_of_a_small_sphere_in_water_um2_per_um3": {"400 to 700 nm": 3.9, "700 to 1350 nm": 52}, "mean_interband_ε2_from_800_to_2500_nm": 0.24}, "structure": {"cell": {"a": 4.145}, "sites": [["Ra", "1a", 0, 0, 0], ["Nb", "1b", 0.5, 0.5, 0.5], ["O", "3c", 0, 0.5, 0.5]], "relaxed_in": "r²SCAN", "starting_structure": "a guess, made by putting other elements into another crystal's structure, with its cell estimated from like compounds, by learned potentials and a fit to DFT's volumes"}, "ground_state": {"method": "r²SCAN", "program": "dft", "energy_above_hull_meV_per_atom": 0, "magnetic_order": "none"}, "notes_on_the_results": {"notes": ["With the transitions between bands, the lowest plasmon lies at 2.09 eV, where the mean ε₁ rises through zero and ε₂, with the free electrons' part, is 0.23.", "Up to 8 eV, the mean ε₂ of the transitions between bands has local peaks of 0.62 at 3.5 eV and 6.6 at 5.7 eV. It is already over 1 at 0.3 eV, the lowest energy that is looked at, so no onset is given. But it falls under 1 higher up. Counting only energies below 5 eV, it stays there longest from 0.53 eV, and that stretch ends at 4.60 eV. It stays under 1 from the plasmon up to 4.60 eV, which is a clear window of 2.51 eV.", "Between 0.5 and 5 eV, a small sphere of it in water absorbs with its most prominent peak at 1.61 eV, where its cross-section for each volume is 338 μm² per μm³ and ε is −3.5 + 0.51i. The sphere's plasmon needs ε₁ near −3.5 and a small ε₂."]}, "run_times": {"this_property": ["r²SCAN single point with independent-particle optics (5 atoms, 864 k-points, 33 empty bands, k·p interpolation between the k-points): 2.7 min on 4 vCPUs (Intel Xeon)."]}}